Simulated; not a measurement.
{"formula": "NbSeBr", "space_group": "R3m", "property": "magnetic ground state among collinear orders", "method": {"name": "r²SCAN", "program": "dft", "known_error": "On insulators without a U in our tests, it told rightly whether a magnet has a net moment or is an antiferromagnet in 124 of 135, missed measured ordered moments by 0.4 μB on average, and gave an order to 9 of 22 that really have none. Its competing phases and elements may have used any of our builds. Put on one zero, their energies agreed within 0.13 meV per atom in nine of ten, but about one magnetic run in fifty ended in another state."}, "notes": ["The moments are spins alone, and a site's is that within a sphere whose radius is about 0.4 of its atom's shortest bond. That holds only a third to three quarters of a 4d or 5d ion's spin.", "A label such as Nb2 counts that element's sites, in the structure's order."], "caution": "Some of these results are doubtful; see the notes after them.", "structure": {"cell": {"a": 7.547, "c": 17.775}, "sites": [["Nb", "3a", 0, 0, 0], ["Nb", "9b", 0.1395, 0.8605, 0.8749], ["Se", "3a", 0, 0, 0.7753], ["Se", "9b", 0.1515, 0.8485, 0.6146], ["Br", "3a", 0, 0, 0.2792], ["Br", "9b", 0.1565, 0.8435, 0.1153]], "relaxed_in": "r²SCAN", "starting_structure": "a calculated one from the Materials Project"}, "values": {"magnetic_order": "ferromagnetic", "kind_of_order_is_decided_in_this_method": false, "net_moment_μB_per_formula_unit": 0.5, "magnetisation_T": 0.08, "site_moments_μB": {"Nb2": 0.46, "Nb1": -0.04}, "list_of_orders": [{"order": "parallel spins", "energy_meV_per_magnetic_atom": 0}, {"order": "spins opposed in all of the Nb2–Nb2 pairs at 6.34 Å", "energy_meV_per_magnetic_atom": 0.1}]}, "ground_state": {"method": "r²SCAN", "program": "dft", "energy_above_hull_meV_per_atom": 4}, "notes_on_the_results": {"notes": ["By their coarse meshes of k-points, the list's energies can be several meV off.", "The lowest orders that were compared lie within 1 meV per magnetic atom of each other, so in this method the crystal would order only below about 10 K, if at all, unless other pairs of spins couple more strongly.", "The crystal's relaxation began in space group F-43m with 12 atoms in the primitive cell, and didn't keep that symmetry.", "The magnetic order is undecided, since the lowest states are too close to rank with confidence. One of them has opposed spins and no net moment, and the values are for another.", "This is the lowest state found from 20 collinear starts. The list's distances and energies, per magnetic atom, are from rougher runs with fewer k-points, on one structure close to the final one. With the two compared states relaxed and with the full k-points, the best other state lies 0.1 meV per magnetic atom higher. In the rougher runs, an opposed order at +0.1 meV per magnetic atom has a gap in r²SCAN that is 0.08 eV wider than parallel spins'. The atoms that count as magnetic here are 3/4 of the Nb.", "The starting structure's symmetry leaves electrons in a partly filled degenerate level, so strains that split it were tried too, and led to this state.", "Without a U, the gap in r²SCAN of a compound with moments on an open d shell can be several times too narrow."]}}